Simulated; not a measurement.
{"formula": "Au2AsP2", "space_group": "C2/m", "property": "orbital make-up of the electronic states", "method": {"name": "r²SCAN, with Löwdin's projections of the states", "program": "our DFT code", "known_error": "In our tests on 61 crystals, our DFT code and VASP agreed within 0.05 eV on a centre and 1 point on a share nine times in ten, but another choice of orbitals often changes a share by 10 to 60% of itself, and typically moves a centre by 0.1 eV, or by 0.3 for an early metal's d and 0.7 for a metal's p."}, "notes": ["Our DFT code projects the states on free atoms' orbitals, made orthogonal by Löwdin's method, and our own script averages over energy, so counts and shares are approximate.", "A shell's centre is the mean energy of the middle 80% of its filled states, over all its element's atoms, and its marks are the means around their 10% and 90% points. Its count includes its share of the bonds, so a formally empty shell has one too.", "Energies are from the Fermi level, and states are counted down to −12 eV, or −17 for As 4s, As 4p and P 3p. A shell may have gaps between its marks, so its centre is a mean and needn't be a level. Weight in a distant band can pull a mark far out, and the centre too.", "Densities of states are of both spins, and are converged to about 5%, except beside narrow peaks and in dips. Those at the Fermi level are averaged over about 0.1 eV, so beside a steep edge they take in its tail.", "The rest of the states lies in shells that aren't named, such as most elements' outer s, or in no orbital, as between the atoms. Most metals' empty p shells aren't projected on, so their neighbours' counts and shares take in part of that weight.", "These states are calculated without spin–orbit coupling, which would split Au 5d."], "caution": "The crystal's structure or ground state is in some doubt; see the notes after the results.", "values": {"filled_shells": {"Au 5d": {"electrons_per_atom": 9.6, "centre_eV": -4.43, "lower_mark_eV": -6.2, "upper_mark_eV": -2.8}, "As 4s": {"electrons_per_atom": 1.8, "centre_eV": -11.27, "lower_mark_eV": -14.7, "upper_mark_eV": -3.6}, "As 4p": {"electrons_per_atom": 3.2, "centre_eV": -4.49, "lower_mark_eV": -9.8, "upper_mark_eV": -1.7}, "P 3p": {"electrons_per_atom": 3.6, "centre_eV": -4.73, "lower_mark_eV": -9.1, "upper_mark_eV": -1.6}}, "states_at_the_fermi_level_per_eV_per_atom": 0.01, "mean_states_per_eV_per_atom_in_ranges_from_the_fermi_level": {"−1.5 to 0 eV": 0.25, "−0.3 to 0 eV": 0.034, "0 to 0.3 eV": 0.01, "0 to 1.5 eV": 0.21}, "shares_at_the_fermi_level_percent": {"P 3p": 37, "Au 5d": 27, "As 4p": 2, "the rest": 34}, "states_at_the_fermi_level_per_eV_per_atom_of_its_element": {"Au 5d": 0.007, "As 4s": 0.0, "As 4p": 0.001, "P 3p": 0.009}}, "structure": {"cell": {"a": 5.94, "b": 14.712, "c": 4.866, "beta": 109.23}, "sites": [["Au", "4e", 0.25, 0.25, 0], ["Au", "4h", 0, 0.1194, 0.5], ["As", "4i", 0.2952, 0, 0.0209], ["P", "8j", 0.175, 0.3729, 0.6723]], "relaxed_in": "r²SCAN", "starting_structure": "a calculated one, made by putting other elements into a structure from the Materials Project or the Crystallography Open Database and relaxing it with the learned potential PET-OMat"}, "ground_state": {"method": "r²SCAN", "program": "our DFT code", "energy_above_hull_meV_per_atom": 0, "magnetic_order": "none"}, "notes_on_the_results": {"notes": ["Within 1.5 eV of the Fermi level the density of states, per eV and atom and averaged over about 0.1 eV, is highest (0.43) at +1.15 eV. Within 1.5 eV of the Fermi level it is lowest (0.007) at +0.05 eV.", "The remaining notes are on the crystal's structure and ground state.", "The ground state's bands, in r²SCAN, touch or overlap only slightly, and that functional can close a real gap."]}, "run_times": {"this_property": ["Our DFT code, r²SCAN single point with density of states (10 atoms, 252 k-points, 2,366-point k-mesh for the density of states): 29 s on 16 vCPUs (AMD EPYC)."]}}